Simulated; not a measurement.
{"formula": "SrAg2SiS4", "space_group": "I222", "property": "self-trapping of a carrier as a small polaron", "of": {"carrier": "electron"}, "method": {"name": "r²SCAN supercell at one k-point, searched from several distortions in PBEsol, with the carrier's self-interaction avoided by taking its energy from an orbital of the distorted, neutral cell and its forces from a run with a twentieth of it, and corrected for the cell's size", "program": "VASP 6.6.1, with our DFT code for the permittivities, and pydefect 0.10.1 for the correction", "known_error": "In 34 cases in oxides and halides, of which only three were free holes, it agreed with measurement on whether a carrier traps itself."}, "notes": ["A starting distortion around a single atom was calculated for Ag, and for no other element.", "The remaining notes are on the crystal's structure and ground state.", "r²SCAN puts Cu's and Ag's filled d levels too high, so such a compound's gap is typically 0.6 to 1.1 eV too narrow, and can close."], "structure": {"cell": {"a": 6.747, "b": 6.841, "c": 7.626}, "sites": [["Ag", "4i", 0, 0, 0.2966], ["Sr", "2b", 0.5, 0, 0], ["Si", "2d", 0, 0.5, 0], ["S", "8k", 0.1827, 0.3164, 0.8422]], "relaxed_in": "r²SCAN", "starting_structure": "a calculated one, made by putting other elements into a structure from the Materials Project or the Crystallography Open Database and relaxing it with the learned potential PET-OMat"}, "values": {"trapping_energy_eV": 0.0}, "ground_state": {"method": "r²SCAN", "program": "our DFT code", "energy_above_hull_meV_per_atom": 0, "magnetic_order": "none"}, "notes_on_the_results": {"notes": ["The supercell has 48 atoms, and its images lie 10.2 Å apart. In that cell, at one mean-value k-point, away from Γ, VASP relaxed two starting distortions with PBEsol, and then with r²SCAN the lowest that stayed localised. In r²SCAN, at that k-point, the undistorted cell's lowest empty orbital is 54% on Ag and 40% on S, counting only what lies within spheres about the atoms, which would miss much of it if it is s-like.", "No self-trapped electron was found. Held on a pair of Ag that were 3.06 Å apart, it costs 0.17 eV more than a free electron at the conduction-band bottom, and is on the verge of spreading out. So the trapping energy is given as 0. A large polaron, wider than the cell, isn't ruled out."]}, "run_times": {"this_property": ["Our DFT code, r²SCAN single point (8 atoms, 4×4×4 k-mesh): 5 s on 4 vCPUs (AMD EPYC).", "Our DFT code, r²SCAN DFPT Γ-point phonons, permittivity and Born charges with their ground state (8 atoms, 96 k-points, further k-points of its own for the field's response): 96 s on 4 vCPUs (Intel Xeon Platinum 8488C).", "pydefect, finite-size charge corrections, 3 runs: 3 to 4 s each on 4 vCPUs (AMD EPYC), summing to 10 s."]}}